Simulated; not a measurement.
{"material": "amorphous P₀.₇Sn₀.₃O₂.₃₅ on InP", "family": "amorphous insulators on silicon, germanium and other cubic channels", "design": {"channel": "InP", "host": "P", "guest": "Sn", "share": 0.3, "nitrogen": 0}, "what": "one cell of amorphous P₀.₇Sn₀.₃O₂.₃₅", "formula": "Sn10O80P24", "method": "Quenched from the melt with the learned potential PET-MAD, which also gave the vibrations, and relaxed with its cell in r²SCAN (our DFT code). The gap with vibrations is from one snapshot, so its difference from the gap at rest is noisy. A gap is at Γ. It passes over one filled level for every 20 anions, and up to as many empty ones that are spread over fewer than ten atoms. The optical permittivity is from r²SCAN in VASP.", "check_against_measurements": {"summary": "This method failed its check, against internal photoemission from one group on 12 channels and photoemission from seven groups on silicon. Between channels, a change in the insulator's conduction edge over the channel's valence edge was 0.68 eV off (root mean square), where 0.5 was allowed and predicting no change gives 0.70. A change of insulator was 0.69 eV off for electrons, against 0.64, and 0.87 for holes, against 0.92. Without silica, both were about twice as far off as predicting no change. Against internal photoemission, the conduction edges of insulators other than silica lay 0.5 eV too low on silicon, on average, and 0.5 eV too high on germanium. Barriers for holes were 0.7 eV too high on average, and Al₂O₃'s and HfO₂'s on silicon 0.9 to 2.3 eV too high. Nine of the alloy channels weren't compared, SiGe among them. The channel's gap, which the barrier for electrons subtracts, is unchecked, as are the density, the permittivity and the bonds.", "properties": {}}, "caveats": ["By our own rule, a cell is partly crystallised if its cations' strongest Bragg peak is over half a perfect crystal's. Glassy ones have 0.15 to 0.4 of it, and some lie between.", "The hybrid's gaps of these glasses can miss those of real films by about 2 eV either way. Silica's is 9.9 eV against a measured 8.9 (Afanas'ev and Stesmans, 2000)."], "quench_ps": 13.8, "partly_crystallised": false, "density_g_cm3": 2.735, "optical_permittivity_zz": 2.208, "gap_ev": {"r2scan": 2.308, "hse06": 3.467, "dielectric_dependent_pbe0": 6.342, "dielectric_dependent_pbe0_with_vibrations": 6.612}, "cations": {"P": {"anions_around": 4.0, "median_bond_angstrom": 1.547}, "Sn": {"anions_around": 5.5, "median_bond_angstrom": 2.045}}, "largest_force_left_ev_angstrom": 0.048, "structure_from_learned_potential": {"lattice_angstrom": [[12.692, 0.0, 0.0], [0.0, 12.692, 0.0], [0.0, 0.0, 12.692]], "sites_fractional": [["O", 0.2237, 0.5067, 0.5435], ["O", 0.4104, 0.301, 0.689], ["O", 0.0297, 0.634, 0.5383], ["O", 0.6878, 0.7032, 0.7979], ["P", 0.2212, 0.7128, 0.9658], ["P", 0.3581, 0.0537, 0.6375], ["P", 0.3292, 0.2771, 0.6011], ["P", 0.7238, 0.7793, 0.2075], ["O", 0.2235, 0.5048, 0.7377], ["O", 0.123, 0.5042, 0.0268], ["O", 0.8602, 0.0126, 0.9416], ["Sn", 0.818, 0.7536, 0.7279], ["O", 0.6159, 0.565, 0.3619], ["O", 0.7321, 0.0842, 0.6501], ["O", 0.9853, 0.8282, 0.5383], ["O", 0.4524, 0.0821, 0.7058], ["P", 0.7049, 0.1269, 0.7664], ["O", 0.3614, 0.29, 0.4921], ["O", 0.4481, 0.3941, 0.0847], ["P", 0.485, 0.5616, 0.3717], ["O", 0.0308, 0.1957, 0.2609], ["P", 0.6895, 0.2372, 0.2743], ["O", 0.8044, 0.165, 0.8216], ["P", 0.3609, 0.7426, 0.3199], ["O", 0.4673, 0.1031, 0.9356], ["O", 0.1271, 0.3734, 0.2399], ["P", 0.4456, 0.4123, 0.9629], ["O", 0.8051, 0.4002, 0.4621], ["O", 0.8325, 0.7896, 0.1536], ["O", 0.7158, 0.6289, 0.9893], ["O", 0.1303, 0.7319, 0.8887], ["O", 0.7955, 0.5159, 0.2958], ["O", 0.4524, 0.5689, 0.4808], ["P", 0.3366, 0.1609, 0.1817], ["O", 0.6421, 0.2529, 0.1623], ["O", 0.3052, 0.1741, 0.8641], ["O", 0.9553, 0.7086, 0.7755], ["O", 0.1093, 0.5354, 0.3549], ["O", 0.4505, 0.4728, 0.2993], ["P", 0.3491, 0.1132, 0.9572], ["Sn", 0.4616, 0.2112, 0.8069], ["Sn", 0.5224, 0.3528, 0.2128], ["O", 0.8163, 0.7864, 0.9107], ["O", 0.0365, 0.773, 0.2132], ["O", 0.8756, 0.2116, 0.0004], ["O", 0.2988, 0.8017, 0.9789], ["O", 0.5047, 0.6954, 0.0806], ["O", 0.0573, 0.4389, 0.6393], ["Sn", 0.3279, 0.9079, 0.1001], ["O", 0.276, 0.6607, 0.3444], ["Sn", 0.2945, 0.8783, 0.5373], ["P", 0.0551, 0.4631, 0.2824], ["O", 0.61, 0.3049, 0.341], ["O", 0.908, 0.7053, 0.3991], ["O", 0.3456, 0.796, 0.2138], ["O", 0.2902, 0.9613, 0.6797], ["O", 0.4804, 0.516, 0.9256], ["Sn", 0.9097, 0.821, 0.2928], ["P", 0.548, 0.7978, 0.0567], ["O", 0.4809, 0.8976, 0.0556], ["O", 0.2241, 0.334, 0.6355], ["P", 0.1138, 0.2472, 0.202], ["O", 0.2438, 0.7395, 0.5743], ["P", 0.6818, 0.5475, 0.2606], ["O", 0.7976, 0.3187, 0.272], ["O", 0.3872, 0.0093, 0.5264], ["O", 0.9908, 0.9298, 0.3718], ["Sn", 0.0135, 0.2854, 0.9612], ["O", 0.7264, 0.1343, 0.3092], ["O", 0.1702, 0.9033, 0.1407], ["O", 0.5059, 0.3182, 0.9111], ["Sn", 0.1815, 0.6376, 0.4722], ["P", 0.8319, 0.4029, 0.3518], ["O", 0.3722, 0.827, 0.405], ["O", 0.3433, 0.042, 0.1959], ["P", 0.1716, 0.4495, 0.6393], ["O", 0.1466, 0.9483, 0.4987], ["O", 0.2286, 0.2034, 0.2288], ["O", 0.6348, 0.8353, 0.1499], ["O", 0.3261, 0.3849, 0.9377], ["P", 0.0669, 0.8746, 0.4514], ["P", 0.0957, 0.8133, 0.1177], ["O", 0.0167, 0.8449, 0.0313], ["P", 0.7096, 0.7196, 0.9199], ["P", 0.942, 0.7096, 0.5157], ["P", 0.0097, 0.513, 0.0595], ["O", 0.9458, 0.4147, 0.0379], ["O", 0.1165, 0.779, 0.4008], ["O", 0.8039, 0.905, 0.6947], ["O", 0.2886, 0.1557, 0.6255], ["P", 0.8874, 0.1216, 0.9174], ["O", 0.9567, 0.4104, 0.3316], ["O", 0.0983, 0.3638, 0.8635], ["Sn", 0.2093, 0.4691, 0.8887], ["O", 0.3318, 0.1867, 0.0605], ["O", 0.4657, 0.6745, 0.3101], ["O", 0.6226, 0.8061, 0.9548], ["O", 0.1128, 0.2541, 0.0818], ["O", 0.6694, 0.0109, 0.8001], ["P", 0.6979, 0.9638, 0.6818], ["O", 0.2929, 0.0107, 0.9831], ["O", 0.6148, 0.9102, 0.6249], ["O", 0.0117, 0.5288, 0.1858], ["O", 0.6209, 0.2079, 0.7686], ["O", 0.8426, 0.6986, 0.5821], ["O", 0.9546, 0.6128, 0.0205], ["O", 0.9973, 0.1499, 0.8709], ["Sn", 0.9727, 0.7376, 0.925], ["O", 0.7457, 0.8257, 0.3166], ["O", 0.6963, 0.6597, 0.2107], ["O", 0.4216, 0.2231, 0.2338], ["O", 0.2732, 0.6093, 0.9425], ["O", 0.1597, 0.712, 0.0805], ["O", 0.6353, 0.4759, 0.1821]]}, "structure_after_r2scan": {"lattice_angstrom": [[12.766, 0.095, 0.013], [0.095, 11.9, -0.167], [0.013, -0.167, 12.832]], "sites_fractional": [["O", 0.2024, 0.4778, 0.5263], ["O", 0.4151, 0.3069, 0.6819], ["O", 0.0265, 0.6119, 0.5282], ["O", 0.7109, 0.6427, 0.8261], ["P", 0.2057, 0.7496, 0.9567], ["P", 0.3782, 0.0364, 0.659], ["P", 0.332, 0.2649, 0.602], ["P", 0.7475, 0.7879, 0.2214], ["O", 0.2111, 0.5062, 0.7207], ["O", 0.1264, 0.4967, 0.0168], ["O", 0.9174, 0.9657, 0.8817], ["Sn", 0.8201, 0.713, 0.7422], ["O", 0.5957, 0.5623, 0.3851], ["O", 0.6922, 0.0454, 0.6564], ["O", 0.9812, 0.8165, 0.5661], ["O", 0.4691, 0.0788, 0.7246], ["P", 0.7007, 0.102, 0.77], ["O", 0.3586, 0.27, 0.4923], ["O", 0.4575, 0.419, 0.0646], ["P", 0.4668, 0.5665, 0.3785], ["O", 0.0234, 0.1829, 0.2422], ["P", 0.6802, 0.2385, 0.2485], ["O", 0.8171, 0.122, 0.7967], ["P", 0.3436, 0.7531, 0.3215], ["O", 0.4845, 0.1415, 0.9462], ["O", 0.1131, 0.3724, 0.2148], ["P", 0.4501, 0.4562, 0.9492], ["O", 0.8191, 0.3551, 0.4488], ["O", 0.8556, 0.7424, 0.187], ["O", 0.7405, 0.6103, 0.0247], ["O", 0.1265, 0.826, 0.9024], ["O", 0.7804, 0.5186, 0.3283], ["O", 0.4205, 0.5586, 0.4814], ["P", 0.3347, 0.1781, 0.1758], ["O", 0.6318, 0.2622, 0.1394], ["O", 0.3207, 0.1879, 0.8617], ["O", 0.9625, 0.7314, 0.7847], ["O", 0.0941, 0.5477, 0.3289], ["O", 0.4384, 0.4859, 0.2899], ["P", 0.3658, 0.1316, 0.9566], ["Sn", 0.4737, 0.2337, 0.8077], ["Sn", 0.5203, 0.3752, 0.1957], ["O", 0.8072, 0.7835, 0.9261], ["O", 0.0644, 0.8167, 0.2326], ["O", 0.8975, 0.1656, 0.9729], ["O", 0.3107, 0.7981, 0.9837], ["O", 0.5273, 0.6882, 0.1278], ["O", 0.0472, 0.4158, 0.6409], ["Sn", 0.3432, 0.9131, 0.098], ["O", 0.2651, 0.6591, 0.3358], ["Sn", 0.2935, 0.8649, 0.5567], ["P", 0.0405, 0.4697, 0.2564], ["O", 0.6056, 0.3122, 0.3201], ["O", 0.8938, 0.713, 0.4152], ["O", 0.3383, 0.8004, 0.2133], ["O", 0.3092, 0.9432, 0.7035], ["O", 0.4718, 0.574, 0.9298], ["Sn", 0.9306, 0.8291, 0.3109], ["P", 0.5667, 0.7849, 0.0755], ["O", 0.499, 0.8912, 0.069], ["O", 0.2224, 0.3155, 0.637], ["P", 0.1051, 0.2374, 0.1847], ["O", 0.2452, 0.7152, 0.5742], ["P", 0.6721, 0.5627, 0.2905], ["O", 0.7892, 0.3205, 0.2485], ["O", 0.4079, 0.9833, 0.5509], ["O", 0.9878, 0.9434, 0.4145], ["Sn", 0.0198, 0.2749, 0.9416], ["O", 0.7128, 0.125, 0.2742], ["O", 0.1803, 0.9363, 0.1231], ["O", 0.5194, 0.3714, 0.8814], ["Sn", 0.1762, 0.623, 0.4625], ["P", 0.8285, 0.3903, 0.3428], ["O", 0.3324, 0.8482, 0.4024], ["O", 0.363, 0.0552, 0.1899], ["P", 0.1596, 0.4328, 0.6316], ["O", 0.1437, 0.9418, 0.5423], ["O", 0.2199, 0.1993, 0.2187], ["O", 0.6742, 0.834, 0.1379], ["O", 0.3354, 0.4162, 0.921], ["P", 0.061, 0.8752, 0.4862], ["P", 0.0978, 0.8466, 0.1229], ["O", 0.997, 0.8763, 0.0639], ["P", 0.7221, 0.6903, 0.9428], ["P", 0.9381, 0.6952, 0.5255], ["P", 0.0107, 0.5228, 0.033], ["O", 0.9461, 0.4189, 0.0003], ["O", 0.1044, 0.778, 0.4191], ["O", 0.7669, 0.8599, 0.6968], ["O", 0.3035, 0.1392, 0.639], ["P", 0.9156, 0.0909, 0.8734], ["O", 0.9464, 0.4143, 0.3086], ["O", 0.1162, 0.3438, 0.8506], ["Sn", 0.2038, 0.4751, 0.8717], ["O", 0.3269, 0.2056, 0.057], ["O", 0.4548, 0.6933, 0.3347], ["O", 0.6182, 0.7671, 0.9627], ["O", 0.1064, 0.2326, 0.0654], ["O", 0.6628, 0.9891, 0.8209], ["P", 0.6616, 0.9228, 0.7047], ["O", 0.3263, 0.0148, 0.9749], ["O", 0.5676, 0.8653, 0.6735], ["O", 0.997, 0.5342, 0.1598], ["O", 0.6375, 0.2059, 0.7871], ["O", 0.8463, 0.6638, 0.595], ["O", 0.9725, 0.6317, 0.989], ["O", 0.0109, 0.1447, 0.8249], ["Sn", 0.9674, 0.8017, 0.9248], ["O", 0.7759, 0.8799, 0.3026], ["O", 0.6877, 0.6924, 0.2785], ["O", 0.4059, 0.2591, 0.2283], ["O", 0.2188, 0.6407, 0.898], ["O", 0.1489, 0.735, 0.0713], ["O", 0.6351, 0.5029, 0.1956]]}, "run_times": ["r²SCAN and HSE06 on the channel's crystal in our DFT code (8 atoms): 28 s on 16 vCPUs (AMD EPYC).", "melt, quench and vibrations of the glass with PET-MAD, 6 runs (114 atoms): 1,634 to 2,052 s each on 4 vCPUs (AMD EPYC, Intel Xeon).", "r²SCAN relaxation of the glass in our DFT code, 6 runs (114 atoms): 377 to 1,208 s each on 16 vCPUs (AMD EPYC, Intel Xeon).", "levels of the glass in our DFT code, once with HSE06 and twice with dielectric-dependent PBE0, 6 runs (114 atoms): 309 to 858 s each on 16 vCPUs (AMD EPYC, Intel Xeon).", "melt and quench of the insulator on the channel with PET-MAD, 10 runs (254 atoms): 630 to 1,626 s each on 16 vCPUs (AMD EPYC, Intel Xeon).", "r²SCAN relaxation of the stack in our DFT code, 10 runs (254 atoms): 309 to 1,168 s each on 16 vCPUs (AMD EPYC, Intel Xeon)."]}